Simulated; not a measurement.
{"what": "the N 1s XPS line, atom by atom", "series": ["the N 1s line in this stack, by the atom's bonds and depth, with typical atoms of the commonest and the most unlike bondings", "the N 1s line of N in each bonding at an interface, from that of the TiN electrode there, by the stack"], "stack": "amorphous Al₂O₃ between TiN(001) electrodes", "model": "The clean cell has 300 atoms and an area of 116 Å², with sides of 10.8 and 10.8 Å. It repeats the electrode and the oxide with no vacuum, so it's a shorted capacitor with two interfaces, whose outer planes of metal are 17.5 Å apart. The electrode is 5 atomic planes of rock-salt TiN(001). It has r²SCAN's lattice. The oxide has its exact formula, with no further oxygen for the electrode. So thin a glass lies partly in layers along the electrodes. In r²SCAN this glass's bands lie about 0.6 eV lower in its middle than near its faces, which a charged defect feels. The learned potential PET-MAD melted the oxide and cooled it over 19 ps to its bulk's density, with springs that kept the electrode whole and the layers from mixing. r²SCAN took one of 3 such stacks, in which less space charge was frozen than in the lowest, tried 14 local disturbances on it (none of the last round lowered it by over 0.06 eV), and relaxed its atoms and period. It is one model, and a real interface has many structures. A barrier comes from a straight line through the oxide's inner potentials, extended towards the metal, though in a glass they can bend. ", "method": "XPS binding energies by ΔSCF in VASP 6.6.1, with plane waves to 420 eV and PAW potentials, in the meta-GGA r²SCAN, the meta-GGA LAK and the GGA PBEsol, each self-consistent. A binding energy is the total energy with one core electron taken from one atom, less the ground state's, with the atoms held. The valence electrons relax about the hole. The hole is spherical and has no spin, and the other core electrons are frozen, so there are no multiplets, spin–orbit splittings, satellites or widths. The structures were relaxed beforehand in our DFT code's r²SCAN. The runs have the one k-point (¼, ¼, 0), 0.2 eV of Gaussian smearing and no spin. The electron goes to the Fermi level, so the cell stays neutral. The hole's periodic images are removed by this study's own model of a Gaussian charge between grounded plates, with the oxide's calculated optical permittivity. The metal's electrons screen the hole, partly on its own atom, whose gain is counted in the bands within about 1 eV of the Fermi level. Holes are made only in the metal and within about 5.5 Å of it, since in so small a cell a further one and its images can pull the oxide's conduction band down to the Fermi level. The PAW files are Al_GW, N, O and Ti_sv. Where mixing didn't settle, a run went on by direct minimisation, and any error from FEXCP is that first try's.", "known_errors": "Against measurements, this study's HSE06 values (r²SCAN's at metals) were off on average by 0.32 eV (28.4%) in 55 shifts of atoms at interfaces or defects (with the right sign in 50 of the 51 of 0.3 eV or more), 0.33 eV (12.1%) in 16 shifts between layers (with the right sign in 16 of the 16 of 0.3 eV or more) and 0.42 eV (42% of a typical shift of 1 eV) in 38 lines counted from another element's or from a metal's Fermi level. Our marks are 25% with nine right signs in ten for each of the first two groups, and 0.5 eV for the third. By those, the first misses. Without GeO₂'s values, whose miss led us to change Ge's PAW file, the first group was 0.29 eV (26.6%) off, and the first misses. 49 more measured values have no calculated one. A measured peak's assignment to a bonding is itself often inferred, and some were measured on another shell, as Ga's and Ge's 3d. As a test of the frozen core, HSE06's shifts between gas molecules were set against all-electron ΔSCF in PySCF: N 1s was, on average over 5 shifts, 0.07 eV (2%) off. The oxide's binding energies include this model's interface dipole, and are probably too high: against 18 measurements, such stacks' barriers for electrons in our DFT code's HSE06 were 0.8 eV off on average (25%) with oxidised interfaces and 1.3 eV (42%) with stoichiometric ones, mostly too low. In r²SCAN, in two stacks on Ru, a 4 × 4 mesh of k-points lowered the metal's line by 0.12 to 0.13 eV, which can be most of a metal atom's shift, and six of the oxide's by up to 0.06 eV (6% of a shift of 1 eV). In four stacks, twice the area moved eight of the oxide's lines by −0.07 to +0.12 eV. It raised most those whose hole draws part of an electron into the oxide, as happens where the barrier is low. ", "conventions": "A shift is positive where the binding energy is higher, and counts from a layer's mean line in the clean stack: N 1s from that of the electrode. A mean line is that of the layer's regular inner atoms, with their mean initial state and the mean screening of up to three of them. In the oxide they are those 3 to 5.5 Å from the metal, which screens them more than it would a thick film, and so unevenly that this zero is uncertain by a few tenths of an eV. A shift's initial-state part is that of the core's Kohn–Sham level in the ground state, and its final-state part is the rest, which comes from how the hole is screened. Each binding energy is calculated as a difference from the same line in a gas, and put on an absolute scale by the measured N 1s at 405.56 eV in NH₃ (as given in Huang, J. Chem. Theory Comput., 20, 7990, 2024). A shift uses no measured value. Bader charges are our DFT code's, in r²SCAN, without the hole. Atoms keep their numbers in the clean stack. A depth counts from the plane that divides two layers, which an interface's own atoms can lie on either side of.", "mean_lines": [{"line": "N 1s", "layer": "electrode", "inner_atoms": 13, "of_which_a_hole_counts_in_the_mean": 1, "shift_eV": "the zero", "N 1s binding energy from the Fermi level, eV": {"r²SCAN": 397.13, "LAK": 397.06, "PBEsol": 397.37}, "standard_deviation_of_their_initial_state_shifts_in_PBEsol_eV": 0.02}], "atoms_with_a_hole": [{"atom": "N63", "place": "4.2 Å into the electrode from the electrode's outer plane at interface 1", "bonds_angstrom": {"Ti57": 2.108, "Ti74": 2.11, "Ti78": 2.114, "Ti67": 2.121, "Ti97": 2.124, "Ti45": 2.127}, "bader_charge": -1.82, "N 1s shift, eV": {"r²SCAN": 0.0, "LAK": 0.0, "PBEsol": 0.0}, "parts_of_PBEsol's_shift_eV": {"initial_state": 0.0, "final_state": 0.0}, "N 1s binding energy from the Fermi level, eV": {"r²SCAN": 397.13, "LAK": 397.06, "PBEsol": 397.37}}, {"atom": "N4", "place": "in the electrode's outer plane at interface 2", "bonds_angstrom": {"Ti24": 2.083, "Ti6": 2.109, "Ti14": 2.167, "Ti15": 2.228, "Al239": 2.252, "Ti36": 2.267}, "bader_charge": -1.89, "N 1s shift, eV": {"r²SCAN": -0.13, "LAK": -0.12, "PBEsol": -0.14}, "parts_of_PBEsol's_shift_eV": {"initial_state": -0.12, "final_state": -0.02}, "N 1s binding energy from the Fermi level, eV": {"r²SCAN": 397.0, "LAK": 396.94, "PBEsol": 397.23}}, {"atom": "N9", "place": "in the electrode's outer plane at interface 2", "bonds_angstrom": {"Ti21": 2.033, "Ti13": 2.04, "Ti14": 2.137, "Ti20": 2.139, "Ti43": 2.148}, "bader_charge": -1.74, "N 1s shift, eV": {"r²SCAN": -0.29, "LAK": -0.3, "PBEsol": -0.3}, "parts_of_PBEsol's_shift_eV": {"initial_state": -0.25, "final_state": -0.05}, "N 1s binding energy from the Fermi level, eV": {"r²SCAN": 396.84, "LAK": 396.77, "PBEsol": 397.06}}], "agreement_of_the_functionals_on_those_shifts": {"margin": 0.1, "all methods": {"on_each_atom's_sign": {"agree": 2, "disagree": 0, "too_close_to_tell": 1}, "on_each_pair's_order": {"agree": 3, "disagree": 0}}, "LAK against r²SCAN": {"on_each_atom's_sign": {"agree": 2, "disagree": 0, "too_close_to_tell": 1}, "on_each_pair's_order": {"agree": 3, "disagree": 0}, "mean_difference": 0.0, "mean_absolute_difference_as_percent_of_the_mean_size": 4.8, "mean_absolute_difference_in_changes_between_atoms_as_percent_of_their_mean_size": 6.9}, "PBEsol against r²SCAN": {"on_each_atom's_sign": {"agree": 2, "disagree": 0, "too_close_to_tell": 1}, "on_each_pair's_order": {"agree": 3, "disagree": 0}, "mean_difference": -0.00667, "mean_absolute_difference_as_percent_of_the_mean_size": 4.8, "mean_absolute_difference_in_changes_between_atoms_as_percent_of_their_mean_size": 3.4}}, "PBEsol's initial-state shifts of all the N atoms, with no hole": [{"layer": "electrode", "bonded_to": "five Ti and one Al", "atoms": 14, "mean_eV": -0.19, "range_eV": [-0.33, 0.01]}, {"layer": "electrode", "bonded_to": "five Ti", "atoms": 12, "mean_eV": -0.25, "range_eV": [-0.41, -0.11]}, {"layer": "electrode", "bonded_to": "six Ti", "atoms": 39, "mean_eV": 0.08, "range_eV": [-0.05, 0.22]}], "median minutes for one hole on 32 CPUs, with each functional starting from the last one's orbitals": {"PBEsol": 7.9, "r²SCAN": 4.9, "LAK": 4.1}, "run_times": ["single points of the ground state in VASP, in PBEsol, then r²SCAN, then LAK (300 atoms): 1,849 s on 32 vCPUs (Intel Xeon).", "single points with a core hole in VASP, in PBEsol, then r²SCAN, then LAK, 3 runs (300 atoms): 761 to 1,252 s each on 32 vCPUs (AMD EPYC, Intel Xeon)."]}